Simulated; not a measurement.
{"what": "Modifying a surface, as before an etch: added I, on bare InP(110)", "coverage": "2 I atoms in the cell, which is 1.4 per nm², or 1/3 for each (1×1) cell of the unreconstructed face", "series": "The coverage changes, through 2, 4, 6, 8, 12, 16 and 18 in the cell.", "method": "Plane-wave PAW DFT in our DFT code, with a smooth cutoff centred on 570 eV, a Γ-centred 3×3 mesh, a dipole correction, and Gaussian smearing of 0.02 eV, extrapolated to zero. Slabs and gases were relaxed in r²SCAN+rVV10. RPBE, rev-vdW-DF2 and HSE06 are single points on the r²SCAN+rVV10 structures and lattice, and of those only rev-vdW-DF2 has dispersion. The cell keeps the untreated lattice, so a modified layer can be strained. Energies have no zero-point, thermal or spin–orbit terms, and none is a barrier. Each slab's energy had a search for lower electronic states, spin-polarised ones included (a lighter one in HSE06). Each gas is the lowest of a few shapes, in each functional's own lowest spin, which needn't be the measured ground state.", "starting_surface": "In₃₀P₃₀, over 147.0 Å². The slab was cut from the bulk crystal, with 5 atomic layers and a bare, relaxed back. The lowest 2 are held.", "search": "Basin hopping with short anneals, on the learned potentials PET-MAD-XS and PET-MAD-S (1.6), which have no spin, tried 5,127 structures, with the added atoms on the surface, in its bonds and beneath it. The lowest structures with other added elements were also tried here, first on a learned potential. The surface's own atoms could move, but none was added or lost. A structure didn't count if a molecule had come off, if two like added atoms had bonded, if one lay among the held atoms, or if it stood over 6 Å above the starting top. DFT calculated 16 of them and relaxed 10, with PET-MAD-S choosing the optimiser's steps. The lowest in this cell needn't be the real surface's form, nor one that it can reach.", "known_errors": "This kind's check against measurements passed for structures, and missed for energies and levels. In r²SCAN+rVV10, 25 bond lengths of adatoms on metals, Si and Ge were off by a mean 1.3% (0.03 Å), and the commonest site was right in all 30 layers, though for I on Ni(100) the lowest structure was a rebuilt one, and not the measured overlayer. It overbound H, O, Cl and I on metals by a mean 12% of the bond to the free atom (0.41 eV in 14 cases, against a mark of 8%), and by 28% in the four with a halogen. On those 14, rev-vdW-DF2 erred by 12% and RPBE by 5%. They take the lowest calculated coverage, which can be below the measured one. In r²SCAN+rVV10, eight changes of a work function, ionisation energy or electron affinity were off by a mean 38% (0.51 eV, against a mark of 25%), and 11 of 12 measured signs were right. The largest error was 87% (2.6 eV), for O on diamond, where the search found a rebuilt layer that the real surface needn't have. No binding energy was checked on a semiconductor. Against nine measured enthalpies of reactions among main-group gases, the bare electronic energies were off by a mean 2% (0.16 eV) in r²SCAN+rVV10, 8% in RPBE, 5% in rev-vdW-DF2 and 2% in HSE06. Against four of tungsten's fluorides, which also lack spin–orbit coupling, r²SCAN+rVV10 overbound by a mean 7% (0.9 eV). Removal energies haven't been checked against measurements, and aren't etch rates. They can jump by several eV between coverages, with how well the hole heals. Of about 1,600 whose remaining atoms another calculation also reached, a fifth were over 10% lower with the rest in its lowest known form. RPBE's removal energies can be far below the others'. In one test each on Si, TiN and HfO₂, relaxing the slabs in RPBE at its own volume raised them by 1, 5 and 19% (up to 0.65 eV), which closed under a fifth of that difference. A second search, twice as hard and from another seed, ended over 0.05 eV a cell above or below the first in 3 of 78 plain overlayers, and in 33 of 76 rebuilt layers. Those 33 differed by a median 3% of the mean reaction energy (0.04 eV), and four by over 10%. On the same structures and one k-point, VASP differed from our DFT code by a mean 0.7% in both 173 reaction energies (0.01 eV) and 100 removal energies (0.03 eV).", "lowest_structure_in_r²SCAN+rVV10": "The added atoms lie on the surface, and break none of its back bonds.", "reaction_energies_eV (negative is downhill)": [{"reaction": "1/2 I₂(g) → I(surface)", "mean_from_the_starting_surface": {"r²SCAN+rVV10": -1.19, "RPBE": -0.71, "rev-vdW-DF2": -1.09, "HSE06": -0.93}, "methods_on_its_sign": "they agree"}, {"reaction": "I(g) → I(surface)", "mean_from_the_starting_surface": {"r²SCAN+rVV10": -2.24, "RPBE": -1.7, "rev-vdW-DF2": -2.2, "HSE06": -1.97}, "methods_on_its_sign": "they agree"}, {"reaction": "HI(g) → I(surface) + 1/2 H₂(g)", "mean_from_the_starting_surface": {"r²SCAN+rVV10": -1.15, "RPBE": -0.67, "rev-vdW-DF2": -1.08, "HSE06": -0.85}, "methods_on_its_sign": "they agree"}], "taking_off_an_atom": {"about": "The energy to take one atom of the surface into the gas, alone or with ligands from within 5 Å. PET-MAD-S ranked up to 12 unlike atoms that have enough within that reach, mostly with only their own and the nearest others, and DFT relaxed what the easiest of those left behind. That had no further search, so each value is an upper bound on its reaction's energy in this cell. A lone atom was taken from a modified site. Bonds and moves are net changes, since a like atom can drop into the hole. Only these products were tried.", "from_this_surface": [{"leaves_as": "InI(g)", "its_unpaired_electrons_in_r²SCAN+rVV10": 0, "energy_eV": {"r²SCAN+rVV10": 2.66, "RPBE": 1.27, "rev-vdW-DF2": 1.99, "HSE06": 2.16}, "methods_on_the_sign": "they agree", "bonds_cut": {"In–P": 4, "P–I": 1}, "net_bonds_gained_by_the_rest": {"P–P": 2, "In–I": 1, "In–P": -1}, "its_ligands": "It had none of its 1 ligand, and took 1 from other atoms.", "atoms_tried": 6, "largest_move_of_the_rest_Å": 2.82}], "from_the_starting_surface": [{"leaves_as": "In(g)", "its_unpaired_electrons_in_r²SCAN+rVV10": 1, "energy_eV": {"r²SCAN+rVV10": 5.54, "RPBE": 4.17, "rev-vdW-DF2": 4.62, "HSE06": 5.3}, "methods_on_the_sign": "they agree", "bonds_cut": {"In–P": 3}, "net_bonds_gained_by_the_rest": {"P–P": 2, "In–P": -2}, "atoms_tried": 2, "largest_move_of_the_rest_Å": 1.55, "with_the_rest_in_its_lowest_known_form": {"about": "Another calculation reached a lower structure of the remaining atoms, by taking InO off the surface with added O (1 in the cell). Getting there from this one may take several hops, which weren't calculated.", "energy_eV": {"r²SCAN+rVV10": 5.02, "RPBE": 3.9, "rev-vdW-DF2": 4.41, "HSE06": 4.75}}}]}, "the_modified_layer": {"about": "All in r²SCAN+rVV10, as means over each group. For the surface's own atoms, two numbers are the values before and after the modification. Bonds are judged by distance. A back bond joins two of the starting surface's atoms, other than H and terminal groups, and counts as broken once it's 25% longer or another atom has gone into it. ICOHP (more negative for a stronger covalent bond, and not a bond energy) and the bond order ICOBI come from our DFT code's own, still provisional projection, and compare only between bonds of the same elements. Bader's charges are left out where their basins are in doubt. Löwdin's depend on the projection, and show only trends.", "added_atoms": [{"atoms": "1 I, bonded to 1 P", "height_over_those_Å": 1.76, "Bader_charge_e": -0.16, "Löwdin_charge_e": 0.04, "I–P": {"length_Å": 2.462, "ICOHP_eV": -4.53, "ICOBI": 0.93}}, {"atoms": "1 I, bonded to 1 In", "height_over_those_Å": 2.28, "Bader_charge_e": -0.48, "Löwdin_charge_e": -0.2, "I–In": {"length_Å": 2.713, "ICOHP_eV": -4.91, "ICOBI": 0.92}}], "lowest_and_highest_added_atom_over_the_starting_top_Å": [1.35, 2.08], "mean_distance_to_the_nearest_like_added_atom_Å": {"I": 4.98}, "the_surface's_atoms": [{"atoms": "1 In, bonded to 1 I of the added atoms", "rise_Å": 0.46, "Bader_charge_e": [0.87, 1.0], "change_of_Löwdin_charge_e": -0.11, "back_bonds_an_atom": {"before": 3.0, "kept": 3.0}, "kept_back_bonds": {"to": "P", "length_Å": [2.512, 2.581], "ICOHP_eV": [-4.89, -4.21], "ICOBI": [0.911, 0.741]}}, {"atoms": "1 P, bonded to 1 I of the added atoms", "rise_Å": -0.41, "Bader_charge_e": [-0.82, -0.55], "change_of_Löwdin_charge_e": 0.24, "back_bonds_an_atom": {"before": 3.0, "kept": 3.0}, "kept_back_bonds": {"to": "In", "length_Å": [2.528, 2.598], "ICOHP_eV": [-4.8, -4.1], "ICOBI": [0.915, 0.712]}}], "broken_back_bonds_in_the_cell": 0}, "levels_eV": {"about": "The edges are the highest filled and lowest empty levels on the mesh, from the vacuum over the top face. The whole slab's are often states of its untreated back, so the upper half's take only levels with a third or more of their weight above about the starting slab's middle, and can jump by 1 eV or more as a level crosses that share. They are a thin slab's, which may be surface states, and aren't the bulk's ionisation energy or electron affinity.", "edges": {"r²SCAN+rVV10": {"before": {"whole_slab": [-5.41, -4.01], "upper_half": [-5.41, -4.01]}, "after": {"whole_slab": [-5.73, -4.27], "upper_half": [-5.73, -4.27]}}, "HSE06": {"before": {"whole_slab": [-5.6, -3.83], "upper_half": [-5.6, -3.83]}, "after": {"whole_slab": [-5.95, -4.11], "upper_half": [-5.95, -4.11]}}}, "rise_of_the_vacuum_level_over_the_held_atoms'_potential": {"r²SCAN+rVV10": 0.31, "RPBE": 0.32, "rev-vdW-DF2": 0.3, "HSE06": 0.35}}, "other_structures": {"others_that_r²SCAN+rVV10_relaxed_to_within_0.01_to_0.2_eV_a_cell": 2, "some_with_other_sites_or_bonds (which needn't be the next lowest)": [{"r²SCAN+rVV10_energy_above_this_one_eV_a_cell": 0.02, "added_atoms": "1 I bonded to 1 In; 1 I bonded to 2 In. Broken bonds of the surface's own: 4. New ones: 4."}]}, "structure": {"about": "Relaxed in r²SCAN+rVV10, in Cartesian Å, and without its 36 deepest atoms.", "cell": [[12.486, 0.0, 0.0], [0.0, 11.772, 0.0], [0.0, 0.0, 28.0]], "added": ["I 4.33 10.43 12.86", "I 6.36 3.14 12.13"], "others": ["P 2.05 1.74 10.82", "P 10.44 1.72 10.82", "P 6.26 7.53 10.81", "P 2.08 7.51 10.80", "P 10.40 7.49 10.78", "In 3.93 0.08 10.59", "P 6.21 1.43 10.37", "In 4.18 6.28 10.18", "In 0.02 0.43 10.18", "In 8.30 6.25 10.14", "In 0.01 6.27 10.12", "In 8.52 0.35 10.12", "In 6.20 8.81 8.60", "In 2.10 8.81 8.58", "In 10.42 8.79 8.57", "In 2.10 2.88 8.55", "In 10.42 2.93 8.53", "P 4.16 10.34 8.52", "P 0.01 10.30 8.52", "P 8.32 10.26 8.47", "P 4.14 4.42 8.46", "P 0.02 4.38 8.45", "P 8.34 4.40 8.43", "In 6.23 3.00 8.33"]}, "run_times": ["r²SCAN+rVV10 relaxation of the starting surface in our DFT code, with other functionals' single points (60 atoms): 1,436 s on 16 vCPUs (AMD EPYC 9755).", "r²SCAN+rVV10 relaxations of a gas in our DFT code, with other functionals' single points, 6 runs (1 to 2 atoms): 29 to 745 s each on 8 vCPUs (AMD EPYC, AMD EPYC 9755).", "relaxations with the treatment undone, on the learned potential PET-MAD-S (1.6): 26 s on 16 vCPUs (Intel Xeon Platinum 8488C).", "r²SCAN+rVV10 relaxations of the surfaces that products leave behind, in our DFT code, with other functionals' single points, 2 runs (59 to 60 atoms): 2,040 to 3,367 s each on 16 vCPUs (AMD EPYC, AMD EPYC 9755).", "HSE06 single points in our DFT code, from r²SCAN+rVV10's states (59 atoms): 3,872 s on 32 vCPUs (AMD EPYC 9755).", "basin hopping on the learned potentials PET-MAD-XS and PET-MAD-S (1.6), 2 runs (62 atoms): 580 to 628 s each on 16 vCPUs (AMD EPYC, Intel Xeon).", "r²SCAN+rVV10 relaxations of a coverage's candidates in our DFT code, with other functionals' single points (62 atoms): 5,844 s on 16 vCPUs (Intel Xeon).", "relaxations with a learned potential, and not DFT, 4 runs (62 atoms): 1 s each on one shared H100.", "HSE06 single points in our DFT code, from r²SCAN+rVV10's states (62 atoms): 77 s on one H100."]}